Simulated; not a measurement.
{"formula": "CrSeI", "space_group": "Cmcm", "property": "orbital make-up of the electronic states", "method": {"name": "r²SCAN+rVV10, with Löwdin's projections of the states", "program": "our DFT code", "known_error": "In our tests on 61 crystals, our DFT code and VASP agreed within 0.05 eV on a centre and 1 point on a share nine times in ten, but another choice of orbitals often changes a share by 10 to 60% of itself, and typically moves a centre by 0.1 eV, or by 0.3 for an early metal's d and 0.7 for a metal's p."}, "notes": ["Our DFT code projects the states on free atoms' orbitals, made orthogonal by Löwdin's method, and our own script averages over energy, so counts and shares are approximate.", "A shell's centre is the mean energy of the middle 80% of its filled states, over all its element's atoms, and its marks are the means around their 10% and 90% points. Its count includes its share of the bonds, so a formally empty shell has one too.", "Energies are from the valence-band top, and states are counted down to −17 eV. A shell may have gaps between its marks, so its centre is a mean and needn't be a level. Weight in a distant band can pull a mark far out, and the centre too.", "The shares of the highest filled and the lowest empty state are means over any states that are degenerate with them. Those within 0.3 eV can differ, since a flatter band nearby can outweigh that state.", "The rest of the states lies in shells that aren't named, such as most elements' outer s, or in no orbital, as between the atoms. Most metals' empty p shells aren't projected on, so their neighbours' counts and shares take in part of that weight.", "These states are calculated without spin–orbit coupling, which would split I 5p and Se 4p, and could mix or swap the make-up of the band edges.", "The remaining notes are on the crystal's structure and ground state.", "The ground state's two gaps alone don't show whether spin–orbit coupling has inverted the bands.", "Without a U, the gap in r²SCAN+rVV10 of a compound with moments on an open d shell can be several times too narrow.", "With spin–orbit coupling a gap in r²SCAN+rVV10 is usually too narrow, unless the bands are inverted, so it needn't be nearer the real one than the gap without.", "r²SCAN+rVV10 can choose the wrong magnetic order, or give one to a crystal that really has none."], "caution": "The crystal's structure or ground state is in some doubt; see the notes after the results.", "structure": {"cell": {"a": 3.763, "b": 18.777, "c": 4.991}, "sites": [["Cr", "4c", 0, 0.1934, 0.25], ["Se", "4c", 0, 0.7833, 0.25], ["I", "4c", 0, 0.5891, 0.25]], "relaxed_in": "r²SCAN+rVV10", "starting_structure": "a calculated one from the Alexandria database"}, "values": {"filled_shells": {"Cr 3d": {"electrons_per_atom": 4.7, "centre_eV": -2.19, "lower_mark_eV": -4.5, "upper_mark_eV": -0.9}, "Se 4p": {"electrons_per_atom": 4.6, "centre_eV": -2.97, "lower_mark_eV": -5.0, "upper_mark_eV": -0.9}, "I 5p": {"electrons_per_atom": 5.3, "centre_eV": -2.23, "lower_mark_eV": -3.9, "upper_mark_eV": -0.8}}, "shares_within_0.3_eV_of_the_valence_band_top_percent": {"I 5p": 48, "Se 4p": 34, "Cr 3d": 16, "the rest": 2}, "shares_within_0.3_eV_of_the_conduction_band_bottom_percent": {"Cr 3d": 70, "Se 4p": 10, "I 5p": 8, "the rest": 12}, "shares_of_the_highest_filled_state_percent": {"Se 4p": 52, "I 5p": 38, "Cr 3d": 9, "the rest": 1}, "shares_of_the_lowest_empty_state_percent": {"Cr 3d": 77, "Se 4p": 6, "I 5p": 5, "the rest": 12}, "other_spins_edge_below_the_valence_band_top_eV": 0.07, "other_spins_edge_above_the_conduction_band_bottom_eV": 1.49, "top_and_bottom_have_opposite_spins": false}, "ground_state": {"method": "r²SCAN+rVV10", "program": "our DFT code", "energy_above_hull_meV_per_atom": 21, "magnetic_order": "ferromagnetic", "kind_of_order_is_decided_in_this_method": false}, "notes_on_the_results": {"notes": ["The remaining notes are on the crystal's structure and ground state.", "Another structure of this formula, one from Alexandria in space group Pmmn, lies 16 meV per atom below the crystal.", "The magnetic order is undecided, since the lowest states are too close to rank with confidence.", "The gap depends on the order: in r²SCAN+rVV10 and on the same k-points, another state, with opposed spins and no net moment, has a gap that is 0.07 eV wider."]}, "run_times": {"this_property": ["Our DFT code, r²SCAN+rVV10 single point with density of states (6 atoms, 384 k-points, 2,475-point k-mesh for the density of states, spin-polarised): 36 s on 16 vCPUs (AMD EPYC)."]}}